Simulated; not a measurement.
{"formula": "Sc12Co6Si", "space_group": "Im-3", "property": "orbital make-up of the electronic states", "method": {"name": "r²SCAN, with Löwdin's projections of the states", "program": "our DFT code", "known_error": "In our tests on 61 crystals, our DFT code and VASP agreed within 0.05 eV on a centre and 1 point on a share nine times in ten, but another choice of orbitals often changes a share by 10 to 60% of itself, and typically moves a centre by 0.1 eV, or by 0.3 for an early metal's d and 0.7 for a metal's p."}, "notes": ["Our DFT code projects the states on free atoms' orbitals, made orthogonal by Löwdin's method, and our own script averages over energy, so counts and shares are approximate.", "A shell's centre is the mean energy of the middle 80% of its filled states, over all its element's atoms, and its marks are the means around their 10% and 90% points. Its count includes its share of the bonds, so a formally empty shell has one too.", "Energies are from the Fermi level, and states are counted down to −12 eV, or −17 for Sc 3d and Si 3p. A shell may have gaps between its marks, so its centre is a mean and needn't be a level. Weight in a distant band can pull a mark far out, and the centre too.", "Densities of states are of both spins, and are converged to about 5%, except beside narrow peaks and in dips. Those at the Fermi level are averaged over about 0.1 eV, so beside a steep edge they take in its tail.", "The rest of the states lies in shells that aren't named, such as most elements' outer s, or in no orbital, as between the atoms. Most metals' empty p shells aren't projected on, so their neighbours' counts and shares take in part of that weight.", "The d shell of Sc is wide enough to take in part of the neighbours' states, so its weight in the filled states and at the Fermi level can be too high.", "The remaining notes are on the crystal's structure and ground state.", "r²SCAN puts the magnetic metals Cr, Fe and Co too low in energy beside many of their compounds, so one that has been made can seem unstable, most of all where that element is among its competing phases.", "r²SCAN can give a metal moments that are too large, or that the real one lacks, and can choose the wrong order."], "values": {"filled_shells": {"Sc 3d": {"electrons_per_atom": 1.9, "centre_eV": -1.54, "lower_mark_eV": -3.2, "upper_mark_eV": -0.3}, "Co 3d": {"electrons_per_atom": 8.0, "centre_eV": -1.93, "lower_mark_eV": -3.1, "upper_mark_eV": -0.8}, "Si 3p": {"electrons_per_atom": 3.6, "centre_eV": -2.37, "lower_mark_eV": -3.7, "upper_mark_eV": -1.0}}, "states_at_the_fermi_level_per_eV_per_atom": 0.43, "mean_states_per_eV_per_atom_in_ranges_from_the_fermi_level": {"−1.5 to 0 eV": 1.13, "−0.3 to 0 eV": 0.62, "0 to 0.3 eV": 0.49, "0 to 1.5 eV": 1.09}, "shares_at_the_fermi_level_percent": {"Sc 3d": 59, "Co 3d": 21, "Si 3p": 1, "the rest": 20}, "states_at_the_fermi_level_per_eV_per_atom_of_its_element": {"Sc 3d": 0.4, "Co 3d": 0.28, "Si 3p": 0.087}}, "structure": {"cell": {"a": 8.899}, "sites": [["Sc", "24g", 0, 0.1965, 0.2933], ["Co", "12e", 0.1198, 0, 0.5], ["Si", "2a", 0, 0, 0]], "relaxed_in": "r²SCAN", "starting_structure": "a calculated one from the Alexandria database"}, "ground_state": {"method": "r²SCAN", "program": "our DFT code", "energy_above_hull_meV_per_atom": 68, "magnetic_order": "ferrimagnetic"}, "notes_on_the_results": {"notes": ["Within 1.5 eV of the Fermi level the density of states, per eV and atom and averaged over about 0.1 eV, is highest (1.98) at −1.35 eV. It stays above half of that from −2.63 to −1.07 eV, which reaches beyond those 1.5 eV. Within 1.5 eV of the Fermi level it is lowest (0.43) at +0.05 eV."]}, "run_times": {"this_property": ["Our DFT code, r²SCAN single point with density of states (19 atoms, 6×6×6 k-mesh, 11×11×11 k-mesh for the density of states, spin-polarised): 58 s on 16 vCPUs (AMD EPYC)."]}}